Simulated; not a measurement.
{"formula": "Ba2MgAu3Bi4", "space_group": "P-4m2", "property": "electric field gradients and quadrupole couplings", "method": {"name": "r²SCAN+rVV10", "program": "dft", "known_error": "These runs use's own PAW data, which differ from the ground state's."}, "notes": ["Spin–orbit coupling is left out, which can move the gradients at and beside Au and Bi. In our tests it moved some heavy elements' by next to nothing, and Bi's in Bi₂Se₃ by over half."], "structure": {"cell": {"a": 4.902, "c": 12.063}, "sites": [["Ba", "2g", 0, 0.5, 0.2538], ["Mg", "1a", 0, 0, 0], ["Au", "1b", 0.5, 0.5, 0], ["Au", "2g", 0, 0.5, 0.6341], ["Bi", "1c", 0.5, 0.5, 0.5], ["Bi", "1d", 0, 0, 0.5], ["Bi", "2g", 0, 0.5, 0.8648]], "relaxed_in": "r²SCAN+rVV10", "starting_structure": "a calculated one from the Alexandria database"}, "values": {"sites": {"Ba": {"Vzz_1e21_V_per_m2": 2.89, "asymmetry": 0.06, "isotope": "137Ba", "quadrupole_coupling_size_MHz": 16.5, "highest_NQR_line_MHz": 8.24}, "Mg": {"Vzz_1e21_V_per_m2": -0.63, "asymmetry": 0.0, "isotope": "25Mg", "quadrupole_coupling_size_MHz": 3.03, "highest_NQR_line_MHz": 0.908}, "Au1": {"Vzz_1e21_V_per_m2": -3.93, "asymmetry": 0.0, "isotope": "197Au", "quadrupole_coupling_size_MHz": 52.0, "highest_NQR_line_MHz": 26.0}, "Au2": {"Vzz_1e21_V_per_m2": -6.6, "asymmetry": 0.04, "isotope": "197Au", "quadrupole_coupling_size_MHz": 87.3, "highest_NQR_line_MHz": 43.7}, "Bi1": {"Vzz_1e21_V_per_m2": -50.1, "asymmetry": 0.0, "Vzz_axis": "along c", "isotope": "209Bi", "quadrupole_coupling_size_MHz": 511, "highest_NQR_line_MHz": 85.2}, "Bi2": {"Vzz_1e21_V_per_m2": -48.5, "asymmetry": 0.0, "Vzz_axis": "along c", "isotope": "209Bi", "quadrupole_coupling_size_MHz": 495, "highest_NQR_line_MHz": 82.5}, "Bi3": {"Vzz_1e21_V_per_m2": -35.8, "asymmetry": 0.29, "Vzz_axis": "at right angles to c", "isotope": "209Bi", "quadrupole_coupling_size_MHz": 366, "highest_NQR_line_MHz": 60.5}}}, "ground_state": {"method": "r²SCAN+rVV10", "program": "dft", "energy_above_hull_meV_per_atom": 69, "magnetic_order": "none"}, "notes_on_the_results": {"notes": ["The gradients are for atoms at rest. Vzz is the tensor's principal value of largest size. A coupling is the size of eQVzz/h, for the isotope's tabulated quadrupole moment Q (Stone, IAEA, INDC(NDS)-0833, 2021, and for Bi arXiv:2503.19488). A site's number counts its element's sites in the structure's order.", "By Löwdin's projections in the DFT code, Bi1's p orbital along the axis of Vzz holds 1.32 electrons, and the two across it 1.05 each on average; Bi2's p orbital along the axis of Vzz holds 1.31 electrons, and the two across it 1.06 each on average; Bi3's p orbital along the axis of Vzz holds 1.47 electrons, and the two across it 1.31 each on average. These counts move charge from anions to cations, so they compare only between sites with like neighbours, and to about 0.03 electron. In our tests such counts followed large changes of a gradient, but not always those of about 10%.", "The gradient at Au1 and Au2 is less sure than the known error says. Those of linear gold(I) were 11 to 38% too small, and those of square-planar gold(III) up to 1.9 mm/s off, most of all where the measured one is near zero.", "At Ba, Mg, Au1 and Au2, a coarser mesh of k-points may change the gradient by up to a quarter, or by 0.04 × 10²¹ V/m² where it is small.", "The remaining notes are on the crystal's structure and ground state.", "Spin–orbit coupling takes the ground state's density of states at the Fermi level from 0.15 to 0.19 per eV per atom."]}, "run_times": {"this_property": ["r²SCAN+rVV10 single point with electric field gradients (10 atoms, 1,440 k-points): 68 s on 4 vCPUs (Intel Xeon).", "r²SCAN+rVV10 single point with electric field gradients on a coarser k-mesh as a check (10 atoms, 648 k-points): 52 s on 4 vCPUs (Intel Xeon).", "r²SCAN+rVV10 single point (10 atoms, 294 k-points): 49 s on 4 vCPUs (AMD EPYC).", "Together these used 11 vCPU-minutes."]}}